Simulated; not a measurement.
{"formula": "CaReO4Cl", "space_group": "C2/m", "property": "relaxed structure and formation energy", "method": {"name": "r²SCAN", "program": "our DFT code", "known_error": "On oxides and halides in our tests, it missed measured formation enthalpies by 0.07 eV per atom and volumes by 1% on average. Its competing phases and elements may have used any of our builds. Put on one zero, their energies agreed within 0.13 meV per atom in nine of ten, but about one magnetic run in fifty ended in another state."}, "notes": ["The values with spin–orbit coupling rest on a further run, with no atom moved. All the others leave it out. In our tests on six compounds, our DFT code and VASP differed by 0.01 eV per atom on average in the coupling's effect on the formation energy.", "The hull is built from a list of measured and predicted phases of these elements, in the same method. Most of those were relaxed by a learned potential and then loosely by DFT, which in a few left the potential's cell as it was.", "In our tests the cohesive energies of 22 transition metals missed by 0.4 eV per atom on average, and a compound carries its elements' errors in proportion.", "A label such as O1 counts that element's sites, in the structure's order.", "The formation energy is relative to fcc Ca, hcp Re, O₂ molecules and Cl₂ molecules.", "Our list of phases has no other structure of this formula, so none was compared.", "The gap in r²SCAN is typically 20 to 30% too narrow, by our tests."], "values": {"formation_energy_eV_per_atom": -2.275, "energy_above_hull_meV_per_atom": 11, "cohesive_energy_eV_per_atom": 5.46, "band_gap_eV": 3.26, "gap_is_direct": true, "least_direct_gap_eV": 3.26, "density_g_per_cm3": 3.71, "volume_Å3_per_atom": 20.82, "magnetic_order": "none", "formation_energy_with_spin_orbit_eV_per_atom": -2.265, "band_gap_with_spin_orbit_eV": 3.23, "least_direct_gap_with_spin_orbit_eV": 3.23, "dimensions_of_bonding": 3, "is_polar": false, "nearest_neighbours_Å": {"Re–O": 1.72, "Ca–O": 2.36, "Ca–Cl": 2.67}, "neighbours": {"Ca": "4 O (2 at 2.36, 1 at 2.37 and 1 at 2.38 Å) and 2 Cl at 2.67 and 2.71 Å [CaO₄Cl₂ octahedron, angles 80 to 100°]", "Re": "4 O (2 at 1.72 and 2 at 1.73 Å) [ReO₄ tetrahedron]", "O1": "1 Re at 1.73 Å and 1 Ca at 2.37 Å", "O2": "1 Re at 1.73 Å and 1 Ca at 2.38 Å", "O3": "1 Re at 1.72 Å and 1 Ca at 2.36 Å", "Cl": "2 Ca at 2.67 and 2.71 Å (94° apart)"}, "shortest_distances_of_other_pairs_Å": {"Ca–Ca": 3.92}, "lowest_mixture_of_other_formulas": [{"formula": "CaRe2O8", "space_group": "P-3m1", "share_of_atoms": 0.786, "formation_energy_eV_per_atom": -2.163, "structure_is_by_analogy": true}, {"formula": "CaCl2", "space_group": "Pbcn", "share_of_atoms": 0.214, "formation_energy_eV_per_atom": -2.74, "structure_is_from": "the Materials Project"}], "energy_above_that_mixture_meV_per_atom": 11}, "structure": {"cell": {"a": 10.475, "b": 7.403, "c": 8.331, "beta": 115.51}, "sites": [["Ca", "4i", 0.1986, 0, 0.1752], ["Re", "4i", 0.388, 0, 0.7177], ["O", "4i", 0.3252, 0, 0.489], ["O", "4i", 0.4291, 0, 0.185], ["O", "8j", 0.1717, 0.3108, 0.2152], ["Cl", "4i", 0.0585, 0, 0.8206]], "relaxed_in": "r²SCAN", "before_relaxation": {"source": "a calculated one from the Alexandria database", "space_group": "C2/m", "cell": {"a": 10.576, "b": 7.523, "c": 8.738, "beta": 115.9}, "sites": [["Ca", "4i", 0.1922, 0, 0.181], ["Re", "4i", 0.3868, 0, 0.7086], ["O", "4i", 0.3102, 0, 0.4857], ["O", "4i", 0.4296, 0, 0.2119], ["O", "8j", 0.1665, 0.3106, 0.2191], ["Cl", "4i", 0.0712, 0, 0.8411]]}}, "notes_on_the_results": {"notes": ["DFT reaches this structure both by itself and after a learned potential has taken the relaxation's first steps. No distortion of lower symmetry was looked for, except any that an order of spins or orbitals brings, so the crystal may be unstable against one.", "Through its 4 O and 2 Cl, Ca shares an edge with 1 Ca, and corners with 4 Re. Through its 4 O, Re shares corners with 4 Ca.", "No moments survive from a start with parallel spins.", "The band gap is direct, at the zone-boundary point k = (0, 0, 0.5). The valence bands are as high at Γ, to within 0.01 eV. Here k is in the reciprocal axes of the conventional cell."]}, "run_times": {"relaxation_and_ground_state": ["The learned potential PET-MAD, first guess at the structure, which DFT may not use (14 atoms): 18 s on 4 vCPUs (AMD EPYC).", "Our DFT code, r²SCAN single point, 3 runs (14 atoms): from 8 s (3×3×3 k-mesh) to 16 s (36 k-points, spin-polarised) on 4 vCPUs (Intel Xeon), summing to 37 s.", "Our DFT code, r²SCAN single point (14 atoms, 144 k-points): 12 s on 16 vCPUs (Intel Xeon).", "Our DFT code, r²SCAN relaxation, 2 runs (14 atoms, 36 k-points): 7 s (6 steps) and 11 s (8 steps) on 16 vCPUs (Intel Xeon).", "Our DFT code, r²SCAN relaxation (14 atoms, 18 k-points, 6 steps): 14 s on 4 vCPUs (Intel Xeon).", "Our DFT code, r²SCAN single point with band energies (14 atoms, 36 k-points, bands at 86 k-points): 9 s on 16 vCPUs (Intel Xeon).", "Our DFT code, r²SCAN single point with band energies (14 atoms, 36 k-points, bands at 10 k-points): 11 s on 4 vCPUs (Intel Xeon).", "Our DFT code, r²SCAN+SOC single point with band energies (14 atoms, 3×3×3 k-mesh, bands at 9 k-points): 7 s on 16 vCPUs (Intel Xeon).", "Together these used 18 vCPU-minutes."]}}